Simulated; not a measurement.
{"formula": "RbCaSbBr6", "space_group": "P312", "property": "electric field gradients and quadrupole couplings", "method": {"name": "r²SCAN+rVV10", "program": "dft", "known_error": "In our tests on 74 crystals, 83 quadrupole couplings of various elements lay typically 10% from the measured ones, and within 25% four times in five, though small ones can be far off."}, "notes": ["The gradients are for atoms at rest. Vzz is the tensor's principal value of largest size. A coupling is the size of eQVzz/h, for the isotope's tabulated quadrupole moment Q (Stone, IAEA, INDC(NDS)-0833, 2021).", "Spin–orbit coupling is left out, which can move the gradients at and beside Sb. In our tests it moved some heavy elements' by next to nothing, and Bi's in Bi₂Se₃ by over half.", "The remaining notes are on the crystal's structure and ground state.", "The gap of a halide in r²SCAN+rVV10 is typically 25 to 35% too narrow, by our tests.", "With spin–orbit coupling a gap in r²SCAN+rVV10 is usually too narrow, so it needn't be nearer the real one than the gap without."], "values": {"sites": {"Rb": {"Vzz_1e21_V_per_m2": -0.38, "asymmetry": 0.0, "isotope": "87Rb", "quadrupole_coupling_size_MHz": 1.21, "highest_NQR_line_MHz": 0.606}, "Ca": {"Vzz_1e21_V_per_m2": 0.176, "asymmetry": 0.0, "isotope": "43Ca", "quadrupole_coupling_size_MHz": 0.174, "highest_NQR_line_MHz": 0.037}, "Sb": {"Vzz_1e21_V_per_m2": -0.47, "asymmetry": 0.0, "isotope": "121Sb", "quadrupole_coupling_size_MHz": 6.23, "highest_NQR_line_MHz": 1.87}, "Br": {"Vzz_1e21_V_per_m2": 21.8, "asymmetry": 0.38, "Vzz_axis": "towards a neighbouring Sb", "isotope": "79Br", "quadrupole_coupling_size_MHz": 163, "highest_NQR_line_MHz": 83.4}}}, "structure": {"cell": {"a": 7.388, "c": 7.132}, "sites": [["Rb", "1a", 0, 0, 0], ["Ca", "1d", "1/3", "2/3", 0.5], ["Sb", "1f", "2/3", "1/3", 0.5], ["Br", "6l", 0.3784, 0.007, 0.731]], "relaxed_in": "r²SCAN+rVV10", "starting_structure": "a calculated one from the Alexandria database"}, "ground_state": {"method": "r²SCAN+rVV10", "program": "dft", "energy_above_hull_meV_per_atom": 32, "magnetic_order": "none"}, "notes_on_the_results": {"notes": ["By Löwdin's projections, Br's p orbital along the axis of Vzz holds 1.67 electrons, and the two across it 1.90 each on average. These counts move charge from anions to cations, so they compare only between sites with like neighbours, and to about 0.03 electron. In our tests such counts followed large changes of a gradient, but not always those of about 10%."]}, "run_times": {"this_property": ["r²SCAN+rVV10 single point with electric field gradients (9 atoms, 150 k-points): 29 s on 4 vCPUs (Intel Xeon).", "r²SCAN+rVV10 single point (9 atoms, 150 k-points): 42 s on 4 vCPUs (Intel Xeon).", "Together these used 4.7 vCPU-minutes."]}}